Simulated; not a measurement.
{"formula": "BaRu4B4", "space_group": "P4_2/n", "property": "plasma frequency and Fermi velocity", "method": {"name": "r²SCAN", "program": "The DFT code and BoltzTraP2 26.3.1", "known_error": "In our tests on 28 metals, its plasma frequencies missed the measured ones by 13% in the median and were mostly too high, most of all in the magnets Fe and FeSn, at 1.7 and 2.6 times the measured."}, "notes": ["BoltzTraP2 interpolated the bands from 888 irreducible k-points. The sums over the Fermi surface are at 300 K, without spin–orbit coupling. The plasma frequency is Drude's, unscreened. All electrons are taken to have one mean free path λ, which isn't calculated. Correlations that make electrons heavier are left out."], "structure": {"origin_choice": 2, "cell": {"a": 7.696, "c": 3.973}, "sites": [["Ba", "2a", 0.25, 0.25, 0.25], ["Ru", "8g", 0.1058, 0.644, 0.1424], ["B", "8g", 0.0387, 0.9169, 0.1428]], "relaxed_in": "r²SCAN", "starting_structure": "a calculated one from the Alexandria database"}, "values": {"plasma_frequency_eV": 2.2, "rms_fermi_velocity_1e5_m_per_s": 1.85, "resistivity_times_mean_free_path_1e-16_ohm_m2": 21.0, "lowest_plasma_frequency_eV": 2.04, "highest_plasma_frequency_eV": 2.49, "resistivity_times_mean_free_path_along_best_axis_1e-16_ohm_m2": 16.9, "resistivity_times_mean_free_path_along_worst_axis_1e-16_ohm_m2": 23.9}, "ground_state": {"method": "r²SCAN", "program": "dft", "energy_above_hull_meV_per_atom": 74, "magnetic_order": "none"}, "notes_on_the_results": {"notes": ["The plasma frequency is 2.04 eV in the ab plane and 2.49 along c, with a root mean square of 2.20. On their own k-mesh, these sums have 0.71 states per eV and atom at the Fermi level.", "The resistivity times λ is 23.9 × 10⁻¹⁶ Ω m² in the ab plane and 16.9 along c, with a harmonic mean of 21.0."]}, "run_times": {"this_property": ["r²SCAN single point with band energies, 7 runs (18 atoms, 180 k-points): from 6 s (bands at 49 k-points) to 39 s (bands at 888 k-points) on 16 vCPUs, summing to 2.3 min.", "BoltzTraP2, band interpolation and Boltzmann transport, 4 runs (18 atoms): from 4 s (7 bands, 49 irreducible k-points) to 9 s (9 bands, 888 irreducible k-points) on 4 vCPUs (AMD EPYC), summing to 21 s.", "Together these used 38 vCPU-minutes."]}}